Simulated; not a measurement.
{"formula": "BaWF5", "space_group": "C2/c", "property": "electric field gradients and quadrupole couplings", "method": {"name": "r²SCAN+U (U = 3 eV on W)", "program": "dft", "known_error": "In our tests on 74 crystals, none a known magnet or with a U, 83 quadrupole couplings lay typically 10% from the measured ones, but small ones can be far off, and in four salts with nearly degenerate d orbitals Fe's Mössbauer splittings were mostly 1.6 to 3 times too large."}, "notes": ["The gradients are for atoms at rest. Vzz is the tensor's principal value of largest size. A coupling is the size of eQVzz/h, for the isotope's tabulated quadrupole moment Q (Stone, IAEA, INDC(NDS)-0833, 2021). A site's number counts its element's sites in the structure's order.", "Spin–orbit coupling is left out, which can move the gradients at and beside W. In our tests it moved some heavy elements' by next to nothing, and Bi's in Bi₂Se₃ by over half.", "We haven't compared a gradient at W with measurement, so the known error doesn't cover it.", "The gradients are those of the magnetic state, whose order, uneven filling of the orbitals or slight distortion can give a site a gradient or an asymmetry that the structure's symmetry forbids. Where it makes a site's atoms differ, the largest is given. An NQR line leaves out the hyperfine field of that order, which would split it.", "The remaining notes are on the crystal's structure and ground state.", "The gap in r²SCAN+U may be too narrow, but a U on Mo or W can also open a gap in a crystal that is really a metal.", "The magnetic orders were compared without spin–orbit coupling, which is strong on W, and can change which is lowest.", "r²SCAN+U can choose the wrong magnetic order, or give one to a crystal that really has none."], "caution": "Some of these results are doubtful; see the notes after them.", "values": {"sites": {"Ba": {"Vzz_1e21_V_per_m2": -5.67, "asymmetry": 0.6, "Vzz_axis": "towards a neighbouring F", "isotope": "137Ba", "quadrupole_coupling_size_MHz": 32.3, "highest_NQR_line_MHz": 17.1}, "W": {"Vzz_1e21_V_per_m2": 24.3, "asymmetry": 0.89}, "F1": {"Vzz_1e21_V_per_m2": 11.9, "asymmetry": 0.36}, "F2": {"Vzz_1e21_V_per_m2": 8.03, "asymmetry": 0.27}, "F3": {"Vzz_1e21_V_per_m2": 8.48, "asymmetry": 0.04}}}, "structure": {"cell": {"a": 10.052, "b": 7.317, "c": 8.261, "beta": 114.71}, "sites": [["Ba", "4e", 0, 0.4583, 0.25], ["W", "4a", 0, 0, 0], ["F", "4e", 0, 0.0737, 0.25], ["F", "8f", 0.0097, 0.2822, 0.9743], ["F", "8f", 0.2232, 0.0234, 0.6134]], "relaxed_in": "r²SCAN+U (U = 3 eV on W)", "starting_structure": "a calculated one from the Alexandria database"}, "ground_state": {"method": "r²SCAN+U", "program": "dft", "energy_above_hull_meV_per_atom": 109, "magnetic_order": "antiferromagnetic"}, "notes_on_the_results": {"notes": ["Where the asymmetry is near 1, Vzz's sign and axis say little.", "The remaining notes are on the crystal's structure and ground state.", "Another structure of this formula, one built by analogy with a form of BaCrF₅, in space group P2_12_12_1, lies 48 meV per atom below the crystal.", "The lowest calculated mixture of competing phases rests on the fitted energy of W, with which that metal's compounds are usually off by 0.1 eV for each of its atoms, and seldom by over 0.3. Alloys and other metal-rich compounds of W are left out in r²SCAN+U, and one of them might lower the mixture."]}, "run_times": {"this_property": ["r²SCAN+U single point with electric field gradients (14 atoms, 144 k-points, spin-polarised): 35 s on 16 vCPUs (AMD EPYC)."]}}